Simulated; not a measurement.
{"formula": "ZnIn2SnSb4", "space_group": "I-42m", "property": "refractive index and optical absorption", "method": {"name": "r²SCAN+rVV10 by independent particles, moved to HSE06's gap, without excitons, local fields, phonons or spin–orbit coupling", "program": "dft"}, "notes": ["The remaining notes are on the crystal's structure and ground state.", "With spin–orbit coupling a gap in r²SCAN+rVV10 is usually too narrow, so it needn't be nearer the real one than the gap without."], "caution": "Some of these results are doubtful; see the notes after them.", "values": {"refractive_index_at_589_nm": null, "onset_of_direct_absorption_at_1_per_μm_eV": null}, "structure": {"cell": {"a": 6.397, "c": 12.845}, "sites": [["Zn", "2a", 0, 0, 0], ["In", "4d", 0, 0.5, 0.25], ["Sn", "2b", 0, 0, 0.5], ["Sb", "8i", 0.2374, 0.2374, 0.1201]], "relaxed_in": "r²SCAN+rVV10", "starting_structure": "a calculated one, made by putting other elements into a structure from the Materials Project or the Crystallography Open Database and relaxing it with the learned potential PET-OMat"}, "ground_state": {"method": "r²SCAN+rVV10", "program": "dft", "energy_above_hull_meV_per_atom": 5, "magnetic_order": "none"}, "notes_on_the_results": {"notes": ["The unshifted direct gap is under 0.15 eV. The dipoles grow as one over that gap, and a shift doesn't shrink them, so the absorption near the edge can be far too high. So none of the figures in these notes is given as a value.", "Optical spectrum by independent particles, in the DFT code with r²SCAN+rVV10, without excitons, local fields, phonons or spin–orbit coupling. Every transition is moved up by 0.30 eV, which makes the least direct gap 0.41 eV, as in HSE06. That is also its band gap.", "The transition across r²SCAN+rVV10's least direct gap, at Γ, is allowed: its Kane energy 2|p|²/m is 15 eV, as a mean over polarisations (15 across c and 14 along c). That is summed over the 3 transitions within about 0.03 eV of the lowest.", "Averaged over polarisations, absorption reaches 1 per μm (10⁴ cm⁻¹) at 0.50 eV, which is 0.09 eV above the band gap of 0.41 eV, and 10 per μm at 1.59 eV. At 589 nm (2.10 eV) it is 36 per μm.", "The polarisations' onsets lie close together: their spread, from where one reaches 1 per μm to where all do, is 0.05 eV.", "Up to 7 eV, the mean ε₂ has peaks of 14 at 2.0 eV and 22 at 4.0 eV.", "With the ions held, the mean permittivity is 15.16 in the static limit, for a long-wave index of 3.89 and a birefringence of 0.037. At 589 nm the mean refractive index is 3.95 (3.93 across c and 3.99 along c), with a birefringence of 0.059. That photon's energy lies above the direct gap, so the index there is the real part of a complex one, and can change fast with the wavelength. The mean index doesn't rise from 656 nm to 486, where it is 4.65 and 3.64, so it has no Abbe number.", "Sunlight (AM1.5G) offers 66.9 mA/cm² above the band gap of 0.41 eV, of which a film 500 nm thick on a mirror, with no reflection at its front, absorbs 63.7. With only the radiative loss of a perfect absorber with that gap, the film's efficiency would be 9.4%.", "The shift exceeds the gap that it corrects, so the strength of the absorption near the edge is uncertain.", "The remaining notes are on the crystal's structure and ground state.", "In r²SCAN+rVV10, a gap as narrow as this crystal's is often half the real one, or less."], "on_the_method": {"known_error": "Our tests don't cover a spectrum that fails its checks."}}, "run_times": {"this_property": ["HSE06 single point with band energies, 2 runs (8 atoms, 75 k-points): 46 s (bands at 1 k-point) and 75 s (bands at 3 k-points) on 16 vCPUs (AMD EPYC).", "r²SCAN+rVV10 single point with independent-particle optics, 2 runs (8 atoms, 147 k-points): 26 s (1 k-point for the optics, 12 empty bands) and 3.5 min (46 empty bands) on 4 vCPUs (AMD EPYC).", "Together these used 48 vCPU-minutes."]}}